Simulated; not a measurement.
{"formula": "ZnCrN2", "space_group": "Pna2_1", "property": "lattice thermal conductivity", "of": {"temperature_K": 600}, "method": {"name": "the phonons' Boltzmann equation with three-phonon, four-phonon and isotope scattering but none by electrons or spins, and wave-like tunnelling between branches, on forces from r²SCAN", "program": "The DFT code, phono3py 4.13 and FourPhonon 1.3, with our own scripts for the force constants", "known_error": "In our test of r²SCAN near 300 K on 44 crystals that are bonded in three dimensions, it lay typically 13% above single crystals' measured values and 50% above polycrystals', and one in ten was off by a factor of 2. None of those was a metal or a magnet, or held hydrogen."}, "notes": ["The conductivity is a mean over directions, for the perfect lattice as it is at 0 K, whether or not that survives to this temperature.", "The force constants were fitted to the forces in 86 randomly displaced supercells, without the long-range forces of Born charges, which need a gap.", "The forces are those of the ferromagnetic state that was calculated, at 0 K. Heat that the spins carry is left out, and so is their scattering of phonons. That scattering would lower the lattice's part, above all where the spins are disordered.", "In r²SCAN the crystal has no gap, or one of under 0.1 eV. Heat that electrons carry, which is most of a good metal's, is left out, and so is their scattering of phonons. In our test, InAs, InSb and black phosphorus, whose calculated gaps are under 0.1 eV, came within 13% of their measured conductivities. Cu, TiC and θ-TaN came within 15% of the lattice's part in published calculations that have that scattering, but W was 4 times as high. Al was about 2 to 3.5 times as high as published even without it. TiN, HfN, TaC and NbC, which were checked for their high values, were 4 to 9 times as high as published lattice parts.", "The strongest bonds set the cubic forces' share, which says little of a loosely held atom.", "The carriers' medians are weighted by the heat that each mode carries, and that of the free path needn't be the product of the other two. These medians follow whichever modes still carry the heat, so more scattering can raise them.", "Branches are counted from the lowest at each wavevector.", "The phonons' mesh has 441 wavevectors, and a listed mode's share of the heat is that of all its equivalent wavevectors together. The modes nearest Γ also stand for the longer waves that the mesh misses, so their shares, and those of the lowest frequencies, depend on the mesh.", "Tunnelling between branches is in the conductivity, and is left out of the shares of the heat and of the medians.", "The crystal is taken as perfectly ordered, and any mixing of its elements on one kind of site, as in a solid solution, would usually lower the conductivity, and greatly if their masses differ widely.", "The heat capacity and the diffusivity too are the vibrations' alone.", "The supercells' electrons are smeared by 0.2 eV, which weakens any anomaly that comes from the Fermi surface.", "Wavevectors q are in the reciprocal axes of the conventional cell.", "The remaining notes are on the crystal's structure and ground state.", "r²SCAN can give a metal moments that are too large, or that the real one lacks, and can choose the wrong order."], "caution": "The crystal's structure or ground state is in some doubt; see the notes after the results.", "values": {"conductivity_W_per_m_K": 13, "conductivity_by_axis_W_per_m_K": {"a": 13, "b": 14, "c": 13}, "isotopically_pure_conductivity_W_per_m_K": 14, "conductivity_in_100_nm_grains_W_per_m_K": 6.8, "conductivity_by_axis_within_one_100_nm_grain_W_per_m_K": {"a": 6.9, "b": 6.7, "c": 6.9}, "frequency_below_which_heat_is_carried_in_100_nm_grains_cm-1": {"50%": 85, "90%": 212}, "percent_of_heat_by_the_lowest_three_branches_in_100_nm_grains": 77, "lattice_thermal_diffusivity_mm2_per_s": 3.9, "isochoric_heat_capacity_MJ_per_m3_K": 3.4, "heat_carriers": {"median_free_path_nm": 97, "median_speed_km_per_s": 3.3, "median_lifetime_ps": 24, "percent_of_heat_capacity_that_carries_half_the_heat": 0.57}, "frequency_below_which_heat_is_carried_cm-1": {"50%": 69, "90%": 122}, "percent_of_heat_by_frequency_cm-1": {"0 to 50": 26, "50 to 75": 30, "75 to 100": 25, "100 to 125": 9, "125 to 150": 1, "150 to 175": 1, "175 to 200": 1, "200 to 225": 3, "over 225": 4}, "percent_of_heat_by_branch": {"1": 34, "2": 32, "3": 21, "4": 2, "5": 1, "6": 0, "7 to 48": 9}, "modes_that_carry_the_most_heat": [{"branch": 3, "at": "q = (0, 1/7, 0)", "equivalent_wavevectors": 2, "frequency_cm-1": 53, "speed_km_per_s": 6.8, "lifetime_ps": 46, "percent_of_heat": 3.0}, {"branch": 3, "at": "q = (0, 0, 1/9)", "equivalent_wavevectors": 2, "frequency_cm-1": 53, "speed_km_per_s": 7.2, "lifetime_ps": 41, "percent_of_heat": 2.8}, {"branch": 3, "at": "q = (1/7, 0, 0)", "equivalent_wavevectors": 2, "frequency_cm-1": 62, "speed_km_per_s": 6.9, "lifetime_ps": 32, "percent_of_heat": 2.6}, {"branch": 3, "at": "q = (0, 1/7, 1/9)", "equivalent_wavevectors": 4, "frequency_cm-1": 72, "speed_km_per_s": 6.7, "lifetime_ps": 23, "percent_of_heat": 2.5}, {"branch": 1, "at": "q = (1/7, 1/7, 1/9)", "equivalent_wavevectors": 8, "frequency_cm-1": 46, "speed_km_per_s": 3.4, "lifetime_ps": 48, "percent_of_heat": 2.5}, {"branch": 3, "at": "q = (1/7, 0, 1/9)", "equivalent_wavevectors": 4, "frequency_cm-1": 78, "speed_km_per_s": 6.6, "lifetime_ps": 21, "percent_of_heat": 2.4}, {"branch": 2, "at": "q = (1/7, 1/7, 1/9)", "equivalent_wavevectors": 8, "frequency_cm-1": 50, "speed_km_per_s": 3.5, "lifetime_ps": 39, "percent_of_heat": 2.2}, {"branch": 3, "at": "q = (1/7, 1/7, 1/9)", "equivalent_wavevectors": 8, "frequency_cm-1": 93, "speed_km_per_s": 6.3, "lifetime_ps": 12, "percent_of_heat": 2.2}], "heat_capacity_weighted_anharmonic_linewidth_percent_of_frequency": 2.7, "cubic_forces_at_classical_thermal_displacements_percent_of_harmonic": 25, "four_phonon_percent_of_heat_carrying_phonons_scattering": 12, "tunnelling_percent_of_conductivity": 3}, "structure": {"cell": {"a": 5.511, "b": 6.328, "c": 5.162}, "sites": [["Zn", "4a", 0.0891, 0.122, 0], ["Cr", "4a", 0.076, 0.6268, 0.0025], ["N", "4a", 0.0667, 0.612, 0.641], ["N", "4a", 0.1007, 0.1394, 0.6058]], "relaxed_in": "r²SCAN", "starting_structure": "a calculated one from the Materials Project"}, "ground_state": {"method": "r²SCAN", "program": "dft", "energy_above_hull_meV_per_atom": 57, "magnetic_order": "ferromagnetic"}, "notes_on_the_results": {"notes": ["The conductivity would be 14% higher without four-phonon scattering, and 1% lower in the relaxation-time approximation.", "Our own correction for the longest sound waves, which phono3py's mesh samples poorly, gives 16% of the conductivity.", "The grains' walls are taken to scatter every phonon. The conductivity in grains includes 0.34 W/(m K) of tunnelling, which was calculated again with the walls' scattering added to the modes' widths. The values by axis within one grain include tunnelling.", "By the fitted force constants, the lowest optical mode at Γ is 114 cm⁻¹, moving the atoms mostly along a, with 73% of its kinetic energy on Zn, 17% on Cr and 10% on N; and the lowest mode of the waves that double the cell, at q = (0, 1/2, 0), is 86 cm⁻¹, moving the atoms mostly along c, with 55% of its kinetic energy on Zn, 29% on Cr and 15% on N. A mode can be low because its atoms are heavy, so these shares needn't show which atom is held most loosely.", "A separate calculation of its harmonic spectrum, by frozen waves, found no imaginary mode at its own wavevectors.", "The remaining notes are on the crystal's structure and ground state.", "The ground state's bands, in r²SCAN, touch or overlap only slightly, and that functional can close a real gap."]}, "run_times": {"this_property": ["Drawing of randomly displaced supercells: 2 s on 4 vCPUs (AMD EPYC).", "r²SCAN single point, 90 runs (spin-polarised): from 27 s (48 atoms, 30 k-points) to 2.2 min (80 atoms, 48 k-points) on 16 vCPUs (AMD EPYC), summing to 97 min.", "phono3py and FourPhonon, phonon Boltzmann transport with three-phonon scattering and randomly sampled four-phonon processes, after a fit of force constants to given forces (16 atoms, 441 three-phonon q-points): 3.4 min on 16 vCPUs (AMD EPYC).", "Together these used 27 vCPU-hours."]}}